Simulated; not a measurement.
{"formula": "CaCo2Ga2", "space_group": "P4/nmm", "property": "orbital make-up of the electronic states", "method": {"name": "r²SCAN, with Löwdin's projections of the states", "program": "our DFT code", "known_error": "In our tests on 61 crystals, our DFT code and VASP agreed within 0.05 eV on a centre and 1 point on a share nine times in ten, but another choice of orbitals often changes a share by 10 to 60% of itself, and typically moves a centre by 0.1 eV, or by 0.3 for an early metal's d and 0.7 for a metal's p."}, "notes": ["Our DFT code projects the states on free atoms' orbitals, made orthogonal by Löwdin's method, and our own script averages over energy, so counts and shares are approximate.", "A shell's centre is the mean energy of the middle 80% of its filled states, over all its element's atoms, and its marks are the means around their 10% and 90% points. Its count includes its share of the bonds, so a formally empty shell has one too.", "Energies are from the Fermi level, and states are counted down to −12 eV, or −17 for Ga 4s and Ga 4p. A shell may have gaps between its marks, so its centre is a mean and needn't be a level. Weight in a distant band can pull a mark far out, and the centre too.", "Densities of states are of both spins, and are converged to about 5%, except beside narrow peaks and in dips. Those at the Fermi level are averaged over about 0.1 eV, so beside a steep edge they take in its tail.", "The rest of the states lies in shells that aren't named, such as most elements' outer s, or in no orbital, as between the atoms. Most metals' empty p shells aren't projected on, so their neighbours' counts and shares take in part of that weight.", "The empty d shell of Ca is projected on for the shares, and not for the counts.", "The d shell of Ca is wide enough to take in part of the neighbours' states, so its weight at the Fermi level can be too high.", "The remaining notes are on the crystal's structure and ground state.", "r²SCAN puts the magnetic metals Cr, Fe and Co too low in energy beside many of their compounds, so one that has been made can seem unstable, most of all where that element is among its competing phases.", "r²SCAN can give a metal moments that are too large, or that the real one lacks, and can choose the wrong order."], "values": {"filled_shells": {"Co 3d": {"electrons_per_atom": 8.0, "centre_eV": -1.66, "lower_mark_eV": -3.3, "upper_mark_eV": -0.6}, "Ga 4s": {"electrons_per_atom": 1.3, "centre_eV": -6.61, "lower_mark_eV": -8.6, "upper_mark_eV": -3.0}, "Ga 4p": {"electrons_per_atom": 2.6, "centre_eV": -2.67, "lower_mark_eV": -5.9, "upper_mark_eV": -0.8}}, "states_at_the_fermi_level_per_eV_per_atom": 0.52, "mean_states_per_eV_per_atom_in_ranges_from_the_fermi_level": {"−1.5 to 0 eV": 1.26, "−0.3 to 0 eV": 0.58, "0 to 0.3 eV": 0.53, "0 to 1.5 eV": 0.6}, "shares_at_the_fermi_level_percent": {"Co 3d": 62, "Ga 4p": 17, "Ca 3d": 9, "Ga 4s": 4, "the rest": 7}, "states_at_the_fermi_level_per_eV_per_atom_of_its_element": {"Ca 3d": 0.24, "Co 3d": 0.81, "Ga 4s": 0.05, "Ga 4p": 0.23}}, "structure": {"origin_choice": 2, "cell": {"a": 4.229, "c": 9.268}, "sites": [["Ca", "2c", 0.25, 0.25, 0.2442], ["Co", "2a", 0.75, 0.25, 0], ["Co", "2c", 0.25, 0.25, 0.621], ["Ga", "2b", 0.75, 0.25, 0.5], ["Ga", "2c", 0.25, 0.25, 0.8757]], "relaxed_in": "r²SCAN", "starting_structure": "a calculated one from the Alexandria database"}, "ground_state": {"method": "r²SCAN", "program": "our DFT code", "energy_above_hull_meV_per_atom": 215, "magnetic_order": "antiferromagnetic"}, "notes_on_the_results": {"notes": ["Within 1.5 eV of the Fermi level the density of states, per eV and atom and averaged over about 0.1 eV, is highest (2.26) at −0.85 eV. It stays above half of that from −1.38 to −0.58 eV. Within 1.5 eV of the Fermi level it is lowest (0.50) at the upper end of that range."]}, "run_times": {"this_property": ["Our DFT code, r²SCAN single point with density of states, 2 runs (20 atoms, 243 k-points, 1,024-point k-mesh for the density of states, spin-polarised): 92 s to 1.7 min each on 16 vCPUs (Intel Xeon).", "Of these, the runs added for the analysis of the shells (methods run: r²SCAN) used 27 vCPU-minutes.", "Of these, the runs added for the analysis of the Fermi level (methods run: r²SCAN) used 25 vCPU-minutes.", "A calculation may also rest on runs that weren't added for it."]}}